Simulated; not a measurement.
{"formula": "Ca2Co6P5", "space_group": "I4/mmm", "property": "surface energy and work function", "of": {"face": "(1 0 3)", "termination": "half a plane of Co, with half a plane of P at 0.53 Å, P at 0.91 Å, half a plane of Co at 1.06 Å and P at 1.23 Å beneath it as cut"}, "method": {"name": "r²SCAN on a slab", "program": "dft", "known_error": "In our r²SCAN tests on four faces of Fe and Ni, work functions were 0.25 to 1.0 eV too low, and Fe's mean surface energy matched measurement; other magnets' are untested."}, "notes": ["The slab was started in the crystal's magnetic order, and no other was tried at the face.", "The surface stress is rough: in our test on one face of a metal, it went from 0.8 to 1.9 N/m with the mesh and the thickness.", "The moments are sizes, for each element's outermost atoms, however deep those lie. Each is within a sphere whose radius is about 0.4 of its atom's shortest bond, so a change in that bond at the face changes the value by that alone.", "The cut isn't flat, but goes round some atoms.", "The slab is bare and stoichiometric. A learned potential (PET-OMat) chose its cut and starting positions, from which r²SCAN relaxed it. A reconstruction may have been missed, and no other thickness was tried.", "The remaining notes are on the crystal's structure and ground state.", "r²SCAN puts the magnetic metals Cr, Fe and Co too low in energy beside many of their compounds, so one that has been made can seem unstable, most of all where that element is among its competing phases.", "r²SCAN can give a metal moments that are too large, or that the real one lacks, and can choose the wrong order."], "caution": "The crystal's structure or ground state is in some doubt; see the notes after the results.", "values": {"surface_energy_J_per_m2": 1.48, "work_function_eV": 4.36, "tensile_surface_stress_averaged_over_directions_N_per_m": 0.5, "outer_atoms_move_out_from_slab_middle_A": {"Co": -0.26}, "moment_within_spheres_of_topmost_atoms_μB": {"Co": 1.45}, "their_moment_within_spheres_in_the_crystal_μB": {"Co": 0.03}}, "structure": {"cell": {"a": 3.745, "c": 24.58}, "sites": [["Ca", "4e", 0, 0, 0.1508], ["Co", "4d", 0, 0.5, 0.25], ["Co", "8g", 0, 0.5, 0.052], ["P", "2a", 0, 0, 0], ["P", "4e", 0, 0, 0.2962], ["P", "4e", 0, 0, 0.402]], "relaxed_in": "r²SCAN", "starting_structure": "a calculated one from the Open Quantum Materials Database", "slab": {"atoms": 104, "thickness_A": 13.6, "surface_cell": {"a": 3.74, "b": 27.03, "gamma": 90.0}}}, "ground_state": {"method": "r²SCAN", "program": "dft", "energy_above_hull_meV_per_atom": 21, "magnetic_order": "antiferromagnetic", "kind_of_order_is_decided_in_this_method": false}, "notes_on_the_results": {"notes": ["The cut breaks 15.8 Ca–P (2.95 Å), 11.9 Co–Co (2.65 Å) and 11.9 Co–P (2.19 to 2.27 Å) bonds per nm², besides 4.0 P–P (2.60 Å) contacts, for the two new faces together.", "Another cut of this face gives 1.43 J/m².", "The remaining notes are on the crystal's structure and ground state.", "The magnetic order is undecided, since the lowest states are too close to rank with confidence."]}, "run_times": {"this_property": ["The learned potential PET-OMat, first guess at the structure, which DFT may not use (26 atoms): 13 s on 4 vCPUs (AMD EPYC).", "The learned potential PET-OMat, screening and relaxations of candidate slabs, 5 runs: from 10 s (at most 96 atoms) to 2.1 min (at most 96 atoms, 4 faces) on 16 vCPUs, summing to 7.8 min.", "r²SCAN relaxation in a fixed cell, 6 runs (spin-polarised, cell with vacuum): from 2.9 min (26 atoms, 100 k-points, 8 steps) to 19 min (78 atoms, 20 k-points, 7 steps) on 16 vCPUs (Intel Xeon), summing to 64 min.", "r²SCAN single point, 10 runs (spin-polarised): from 2.6 min (26 atoms, 675 k-points) to 17 min (52 atoms, 121 k-points, cell with vacuum) on 16 vCPUs, summing to 65 min.", "Together these used 36 vCPU-hours.", "These runs were for 6 cuts of its faces together."]}}